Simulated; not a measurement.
{"step": "CH3C* + O* → CH2C* + OH*", "face": "Mo(111)", "about": "Part of a network of reactions for the thermal atomic layer deposition of Mo on itself. The slab was cut from the crystal at rev-vdW-DF2's lattice (a = 3.149 Å), and is 9.7 Å thick, with its lowest 50% of atoms held. In rev-vdW-DF2 its surface energy is 8% above that of the lowest face that was tried, (110). In rev-vdW-DF2's tests of this slab with Cl, CO and an adatom, a finer k-mesh than the energies' moved an energy of adsorption by up to 0.03 eV (1.5%), a wider cell (where the site was the same) by 0.010 eV (0.6%), and more held layers by 0.06 eV (3.7%), where the percentages are of those energies' mean size.", "method": "Plane-wave PAW DFT in our DFT code. rev-vdW-DF2 made the structures and vibrations, from starts that learned potentials proposed, and r²SCAN+rVV10, optB88-vdW and RPBE are single points on those structures. optB88-vdW is close kin to rev-vdW-DF2, so their agreement shows little, and RPBE has no dispersion, so it binds large fragments too weakly. A star marks what is adsorbed. Each fragment is alone in its cell on a clean face, where a film that grows is crowded and rough. Energies are electronic, with no zero-point energy unless they say so. The slab is Mo84, with its lowest 42 atoms held, in a cell of 1.20 nm² by 25 Å, with a dipole correction. Its k-mesh is 2×2 shifted for structures and 3×3 shifted for energies, which are extrapolated from a Gaussian smearing of 0.2 eV. Each energy had a search for lower electronic states. rev-vdW-DF2's also tested for a magnet, and the other methods have spin only where it found one. Wavenumbers are with the slab held still, so by the reduced mass the stretch of a bond to one of its atoms is too low, by up to about half where that atom is much the lighter. Reactants and products are each at their lowest found, and apart, from runs that aren't among those timed here. Atoms count as bonded within 1.22 times the sum of their covalent radii plus 0.1 Å, and hollows of different stacking aren't told apart.", "search": "The learned potential PET-MAD began 18 scans and 40 guesses with the bonds half made, and refined the lowest, which it also tried at 24 other places. Another learned potential climbed from 32 copies of the lowest tops. DFT tried 4 of the lowest paths, and a lower one may exist. Moves between sites and conformers are taken to be faster than the step. One calculator jumped between all these structures, which is the likely cause of any warning on its trajectory's energy.", "known_errors": ["Against 15 barriers of small molecules on Ru, Rh, Ir and NiAl, derived from measurements (three are those of functionals that match molecular beams, one of them RPBE), the mean absolute error was 0.41 eV (46% of the mean size) in rev-vdW-DF2, 0.50 (55%) in r²SCAN+rVV10, 0.35 (39%) in optB88-vdW and 0.16 (18%) in RPBE. On average rev-vdW-DF2 put the 7 from the gas 0.56 eV (77%) too low, the 5 splittings on the surface 0.29 eV (31%) too low and the 3 recombinations 0.28 eV (22%) too high. In rev-vdW-DF2, 29 differences between them of over 0.2 eV (0.87 on average) were 58% off, and 86% had the right sign. So rev-vdW-DF2 missed our pass mark (0.2 eV and 25%, with differences under 50% off and 85% right in sign). RPBE met it. Trends between faces are barely tested. No measured case had a halogen, a precursor or a large ligand, or was on Mo or a silicide.", "A random 162 steps were searched again on PET-MAD alone, about three times as hard and from another seed. In rev-vdW-DF2 its top was over 0.1 eV lower (about 14% of a typical barrier) in 24, and that much higher in 11. Only 10 of the lower ones were converged saddles that lead to the products, and those were at most 0.5 eV lower.", "As a test of the program alone, VASP made r²SCAN+rVV10 single points on the same structures for 1099 steps of smaller fragments without spin. Its barriers differed from our DFT code's by a mean 0.004 eV (0.6% of their mean size), and by at most 0.03."], "outcome": "The top is a saddle that was converged on DFT's forces, with a negative curvature along its mode. DFT relaxations from its two sides gave the structures before and after it. Those could stop at 0.05 eV/Å, so either may be a shelf and no true minimum.", "top_above_the_reactants_eV": {"rev-vdW-DF2": 0.95, "r²SCAN+rVV10": 0.97, "optB88-vdW": 0.97, "RPBE": 0.86, "range": "0.11 eV, 12% of their mean size (0.02 eV without RPBE)"}, "reaction_energy_eV": {"rev-vdW-DF2": 0.33, "r²SCAN+rVV10": 0.3, "optB88-vdW": 0.31, "RPBE": 0.1, "range": "0.23 eV, 88% of their mean size (0.03 eV without RPBE)", "signs": "agree"}, "rates": {"about": "By transition-state theory, at kT/h over the highest in free energy of the top and the two sides, with no tunnelling, diffusion or count of equivalent paths. Where two fragments meet, a constant is per site, and is to be multiplied by both coverages. The adsorbate's atoms vibrate harmonically on a rigid slab, with imaginary modes and those under 50 cm⁻¹ raised to that, which understates the entropy of what is loosely bound.", "°C": [200, 300, 400], "forward": {"rev-vdW-DF2_zero_point_change_to_the_top_eV": -0.13, "rev-vdW-DF2_prefactor_over_the_top_at_300_°C_per_s": "3.8e+12", "log10_rate_constant_per_s": {"rev-vdW-DF2": [3.8, 5.3, 6.4], "r²SCAN+rVV10": [3.6, 5.2, 6.3], "optB88-vdW": [3.5, 5.1, 6.3], "RPBE": [4.8, 6.2, 7.1], "range": [1.3, 1.1, 0.8], "range_without_RPBE": [0.3, 0.2, 0.1]}}, "backward": {"rev-vdW-DF2_zero_point_change_to_the_top_eV": -0.12, "rev-vdW-DF2_prefactor_over_the_top_at_300_°C_per_s": "2.2e+12", "log10_rate_constant_per_s": {"rev-vdW-DF2": [7.0, 7.9, 8.6], "r²SCAN+rVV10": [6.5, 7.5, 8.2], "optB88-vdW": [6.6, 7.6, 8.3], "RPBE": [5.6, 6.8, 7.6], "range": [1.4, 1.1, 1.0], "range_without_RPBE": [0.5, 0.4, 0.4]}}}, "in_rev-vdW-DF2": {"apart": {"CH3C*": "C to 4 Mo; C to 1 Mo", "O*": "O to 4 Mo", "CH2C*": "C to 4 Mo; C to 1 Mo", "OH*": "O to 2 Mo"}, "along_the_path": {"before": {"eV_against_the_top_on_the_structures_mesh": -0.82, "parting_C2–H4_Å": 1.1, "forming_H4–O6_Å": 2.35, "bonded": "C to 4 Mo; C to 1 Mo; O to 2 Mo"}, "top": {"eV_against_the_top_on_the_structures_mesh": 0.0, "parting_C2–H4_Å": 1.4, "forming_H4–O6_Å": 1.25, "bonded": "C to 4 Mo; C to 1 Mo; O to 2 Mo"}, "after": {"eV_against_the_top_on_the_structures_mesh": -0.72, "parting_C2–H4_Å": 2.58, "forming_H4–O6_Å": 0.98, "bonded": "C to 4 Mo; C to 1 Mo; O to 2 Mo"}}, "at_the_top": {"bonds_to_the_slab_Å": {"C1–Mo(s)": [2.1, 2.17, 2.17, 2.26], "C2–Mo(s)": [2.58], "O6–Mo(s)": [2.03, 2.08]}, "own_bonds_Å": {"C1–C2": 1.46, "C2–H3": 1.1, "C2–H4": 1.4, "C2–H5": 1.12, "H4–O6": 1.25}, "bader_charge_e": -1.86, "bader_charges_e": {"C1": -0.93, "C2": -0.29, "H3": 0.02, "H4": 0.41, "H5": 0.0, "O6": -1.08}, "work_function_eV": {"clean": 4.27, "with_it": 4.25}, "d_band_centre_of_the_bonded_atoms_when_clean_eV": -0.16, "largest_move_of_a_slab_atom_Å": 0.18, "wavenumbers_cm-1": "1538i 165 204 278 341 393 447 472 561 629 850 964 1139 1242 1292 1354 2718 2999", "structure_Å": "C1 0.00 0.00 0.43; C2 -0.15 -0.61 1.75; H3 0.25 -0.07 2.62; H4 -1.54 -0.79 1.70; H5 -0.04 -1.72 1.82; O6 -2.65 -1.11 1.24; Mo(s) -0.67 -0.76 -1.49; Mo(s) 1.14 1.34 -0.72; Mo(s) 1.74 -1.24 0.10; Mo(s) -1.44 1.70 0.03; Mo(s) -3.23 -0.29 -0.58; Mo(s) -2.36 -2.73 0.05"}}, "run_times": ["a search for a fragment's poses with the learned potential PET-MAD (89 atoms): 151 s on 16 vCPUs (Intel Xeon).", "a search for a step's saddles with the learned potential PET-MAD (90 atoms): 2,269 s on 16 vCPUs (Intel Xeon).", "rev-vdW-DF2 search for a saddle and its ends in our DFT code, with the learned potential PET-MAD choosing the steps, 2 runs (90 atoms): 488 to 4,061 s each on 16 vCPUs (AMD EPYC, Intel Xeon).", "rev-vdW-DF2 relaxation of a slab in our DFT code (84 atoms): 71 s on 16 vCPUs (Intel Xeon).", "rev-vdW-DF2 single point on a slab in our DFT code, with a search for lower electronic states, 3 runs (84 to 90 atoms): 55 to 929 s each on 16 vCPUs (AMD EPYC, Intel Xeon).", "r²SCAN+rVV10 single point on a slab in our DFT code, with a search for lower electronic states, 2 runs (84 to 90 atoms): 183 to 896 s each on 16 vCPUs (AMD EPYC, Intel Xeon).", "optB88-vdW single point on a slab in our DFT code, with a search for lower electronic states, 2 runs (84 to 90 atoms): 81 to 159 s each on 16 vCPUs (Intel Xeon).", "RPBE single point on a slab in our DFT code, with a search for lower electronic states, 2 runs (84 to 90 atoms): 108 to 168 s each on 16 vCPUs (AMD EPYC, Intel Xeon).", "searches for saddles and their ends with a learned potential, and not DFT (90 atoms): 13 s on one shared H100.", "rev-vdW-DF2 force constants of an adsorbate by finite differences in our DFT code (90 atoms): 751 s on 16 vCPUs (AMD EPYC)."]}